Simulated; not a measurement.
{"formula": "Ac3CoO6", "space_group": "Cmc2_1", "property": "relaxed structure and formation energy", "method": {"name": "r²SCAN+U (U = 2.3 eV on Co)", "program": "dft", "known_error": "On oxides and halides with a U in our tests, it missed measured formation enthalpies by 0.03 eV per atom and volumes by 1% on average."}, "notes": ["A learned potential took the relaxation's first steps, and DFT finished it. No distortion of lower symmetry was looked for, except any that an order of spins or orbitals brings, so the crystal may be unstable against one.", "The values with spin–orbit coupling rest on a further run, with no atom moved and the spins started along c. All the others leave it out.", "The hull is built from a list of measured and predicted phases of these elements, in the same method. Most of those were relaxed by a learned potential and then loosely by DFT, which in a few left the potential's cell as it was.", "The energies of the metals with a U, and of O₂, F₂ and Cl₂, each have a shift that is fitted to measured formation enthalpies.", "A label such as Ac1 counts that element's sites, in the structure's order.", "The formation energy is relative to Co's fitted energy, fcc Ac and O₂'s fitted energy.", "Our list of phases has no other structure of this formula, so none was compared.", "Actinium has no stable isotope, so this crystal is radioactive.", "In our tests on oxides, the gap in r²SCAN with a U missed measured ones by 0.5 eV on average, and was about as often too wide as too narrow.", "r²SCAN+U can choose the wrong magnetic order, or give one to a crystal that really has none."], "caution": "Some of these results are doubtful; see the notes after them.", "structure": {"cell": {"a": 9.746, "b": 12.212, "c": 5.852}, "sites": [["Co", "4a", 0, 0.1862, 0], ["Ac", "4a", 0, 0.3933, 0.4264], ["Ac", "8b", 0.1966, 0.1108, 0.4638], ["O", "4a", 0, 0.0512, 0.1388], ["O", "4a", 0, 0.2143, 0.6921], ["O", "8b", 0.1485, 0.2579, 0.1637], ["O", "8b", 0.1588, 0.4892, 0.6993]], "relaxed_in": "r²SCAN+U (U = 2.3 eV on Co)", "before_relaxation": {"source": "a calculated one from the Alexandria database", "space_group": "Cmc2_1", "cell": {"a": 9.796, "b": 12.281, "c": 5.862}, "sites": [["Co", "4a", 0, 0.1873, 0], ["Ac", "4a", 0, 0.3939, 0.4246], ["Ac", "8b", 0.1969, 0.1111, 0.4618], ["O", "4a", 0, 0.0527, 0.1409], ["O", "4a", 0, 0.2135, 0.689], ["O", "8b", 0.1487, 0.259, 0.1639], ["O", "8b", 0.159, 0.489, 0.6975]]}}, "values": {"formation_energy_eV_per_atom": -3.096, "energy_above_hull_meV_per_atom": 22, "band_gap_eV": 1.93, "gap_is_direct": true, "least_direct_gap_eV": 1.93, "density_g_per_cm3": 7.97, "volume_Å3_per_atom": 17.42, "magnetic_order": "ferromagnetic", "kind_of_order_is_decided_in_this_method": false, "net_moment_μB_per_formula_unit": 4.0, "formation_energy_with_spin_orbit_eV_per_atom": -3.094, "band_gap_with_spin_orbit_eV": 1.88, "dimensions_of_bonding": 3, "is_polar": true, "nearest_neighbours_Å": {"Co–O": 1.83, "Ac–O": 2.42}, "neighbours": {"Co": "4 O (1 at 1.83, 1 at 1.84 and 2 at 1.94 Å) [CoO₄ tetrahedron, angles 96 to 127°]", "Ac1": "7 O (2 at 2.49, 2 at 2.51 and 3 at 2.68 Å)", "Ac2": "7 O at 2.42 to 2.94 Å", "O1": "1 Co at 1.84 Å and 4 Ac (2 at 2.80 and 2 at 2.94 Å)", "O2 and O3": "1 Co at 1.83 to 1.94 Å and 3 Ac at 2.49 to 2.68 Å", "O4": "4 Ac at 2.42 to 2.51 Å"}, "shortest_distances_of_other_pairs_Å": {"Co–Ac": 3.45, "Ac–Ac": 3.83}, "lowest_mixture_of_other_formulas": [{"formula": "Ac2O3", "space_group": "P-3m1", "share_of_atoms": 0.5, "formation_energy_eV_per_atom": -3.688, "structure_is_from": "the Materials Project"}, {"formula": "AcCoO3", "space_group": "C2/c", "share_of_atoms": 0.5, "formation_energy_eV_per_atom": -2.548, "structure_is_by_analogy": true}], "energy_above_that_mixture_meV_per_atom": 22}, "notes_on_the_results": {"notes": ["Through its 4 O, Co shares edges with 3 Ac, and corners with 7 Ac. Through its 7 O, Ac1 shares edges with 1 Co and 8 Ac, and corners with 1 Co and 2 Ac. Through its 7 O, Ac2 shares a face with 1 Ac, edges with 1 Co and 5 Ac, and corners with 3 Co and 5 Ac.", "The relaxed crystal is itself among the listed phases, one from Alexandria.", "The magnetic order is undecided, since the lowest states are too close to rank with confidence.", "Occupations of the d shells' natural orbitals, out of 1 for each spin, with U = 2.3 eV on Co: Co, majority 1.00 × 2, 0.99 × 3 and minority 1.00, 0.35, 0.26, 0.22, 0.18.", "The electrons with a U may settle in several states, and this is the lowest that a search found in this cell.", "The band gap is direct, at Γ. Both edges of the gap belong to the minority spin. The valence bands are as high at a point near k = (0, 0.24, 0), to within 0.01 eV. Here k is in the reciprocal axes of the conventional cell."]}, "run_times": {"relaxation_and_ground_state": ["The learned potential PET-OMat, first guess at the structure, which DFT may not use (20 atoms): 11 s on 4 vCPUs (Intel Xeon).", "r²SCAN+U single point, 10 runs: from 25 s (20 atoms, 16 k-points, light settings) to 4.4 min (40 atoms, 8 k-points, spin-polarised, light settings) on 4 vCPUs (Intel Xeon), summing to 21 min.", "r²SCAN+U single point, 7 runs (spin-polarised): from 27 s (40 atoms, 8 k-points, light settings) to 5.1 min (40 atoms, 64 k-points) on 16 vCPUs (Intel Xeon), summing to 17 min.", "r²SCAN+U single point (80 atoms, 32 k-points, spin-polarised): 24 min on 32 vCPUs (Intel Xeon).", "r²SCAN+U search for the lowest filling of the orbitals, 2 runs (20 atoms, 8 k-points, spin-polarised, light settings): 43 s to 3.4 min each on 4 vCPUs (Intel Xeon).", "r²SCAN+U relaxation (20 atoms, 32 k-points, spin-polarised, 8 steps): 4.4 min on 16 vCPUs (Intel Xeon).", "r²SCAN+U single point with band energies, 3 runs (20 atoms, spin-polarised): from 57 s (16 k-points, bands at 20 k-points) to 3.2 min (128 k-points, bands at 56 k-points) on 16 vCPUs (Intel Xeon), summing to 6.8 min.", "r²SCAN+U+SOC single point with band energies (20 atoms, 16 k-points, bands at 20 k-points): 6.1 min on 16 vCPUs (Intel Xeon).", "Together these used 24 vCPU-hours."]}}